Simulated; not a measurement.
{"material": "amorphous Al₈₁Ta₁₄Nb₅ oxide", "family": "amorphous high-κ oxides", "design": {"base": "Al", "second": "Ta", "second_percent": 14, "third": "Nb", "third_percent": 5, "fourth": null, "fourth_percent": 0, "nitrogen": 0}, "nominal_atomic_percent": {"Al": 30.11, "Nb": 1.86, "O": 62.83, "Ta": 5.2}, "method": "One cell of this glass, which learned potentials quenched from the melt and DFT then relaxed. One cell's values scatter about the glass's. Springs kept the hot anions from pairing. So fast a quench leaves more disorder than a real glass has, and the composition may really crystallise or unmix. VASP then calculated the cells in r²SCAN+rVV10 at one k-point, without spin. A cell counts as relaxed if no force is over 0.15 eV/Å. A learned potential proposes how the ions follow a strain or a field, and directions in which it slides are pinned. That can leave one cell's modulus a fifth too high. The moduli are Voigt's averages, an upper bound. Neighbours are counted within 1.32 times the cation's usual distance to its three nearest anions, and their means are over the cations. The mean bond length averages each kind of bond's median. The formation energy is from the elements' crystals and molecules, whose runs had their own cutoff and k-meshes, with no correction. The electrons' responses are plain r²SCAN's. The spectrum is of independent electrons on a finer mesh, with the empty bands raised by HSE06's shift. Tauc's line is fitted where α is 30,000 to 200,000 per cm, and no gap is given where it ends well below the cells' lowest transitions. The index is at 633 nm, from ε∞ in a finite field, with that spectrum's dispersion.", "check_against_measurements": {"summary": "Against measurements on dense films and bulk glasses of oxides and oxynitrides, this method's mean error, and its root-mean-square error in a change, were: density 1% low and 5% (45 cases); Young's modulus 18% low and 21% (29 cases); index 1% high and 3% (34 cases); dielectric constant κ 3% low and 37% (76 cases); Tauc gap 13% low and 23% (31 cases, and 1 with no value). Over amorphous materials of all sorts, they were 1% high and 2% for 50 bond lengths, and 1% high and 13% for 53 coordination numbers. No formation energy or thermal conductivity was compared.", "properties": {"density": {"bar": "met", "least_change_taken_as_resolved": "12%"}, "Young's modulus": {"bar": "missed, with an error in a change of 21% (23% among films), against a bar of 11% and 64% for predicting no change", "least_change_taken_as_resolved": "26%"}, "refractive index": {"bar": "missed, with an error in a change of 4.1% among films, against a bar of 3.5% and 19% for predicting no change", "least_change_taken_as_resolved": "7%"}, "dielectric constant κ": {"bar": "missed, with an error in a change of 37% (45% among films), against a bar of 15% and 90% for predicting no change", "least_change_taken_as_resolved": "57%"}, "Tauc gap": {"bar": "missed, with an error in a change of 23%, against a bar of 9% and 39% for predicting no change", "least_change_taken_as_resolved": "26%"}, "mean bond length": {"bar": "missed, with an error in a change of 2.7% among films, against a bar of 2% and 22% for predicting no change", "least_change_taken_as_resolved": "4%"}, "mean coordination number": {"bar": "missed, with an error in a change of 13% (15% among films), against a bar of 10% and 69% for predicting no change", "least_change_taken_as_resolved": "17%"}}}, "atoms_in_the_cell": {"Al": 31, "Nb": 2, "O": 64, "Ta": 5}, "density_g_per_cm3": 4.428, "youngs_modulus_gpa": 157.618, "mean_coordination": 4.842, "mean_bond_length_angstrom": 1.856, "formation_energy_ev_per_atom": -3.177, "static_dielectric_constant": 11.552, "refractive_index": 1.828, "tauc_gap_ev": 4.709, "bulk_modulus_gpa": 133.714, "shear_modulus_gpa": 60.458, "electronic_dielectric_constant": 3.261, "hse06_gap_between_levels_at_gamma_ev": 4.399, "failures": [], "structure_from_the_learned_potential": {"cubic_cell_side_angstrom": 10.345, "positions_angstrom": {"Al": [[2.769, 7.197, 6.646], [1.467, 9.668, 5.197], [1.264, 1.624, 2.58], [3.623, 3.712, 2.983], [5.981, 6.689, 1.951], [0.999, 4.673, 3.52], [6.89, 7.071, 5.768], [0.667, 9.402, 7.804], [5.606, 1.789, 4.228], [4.909, 4.986, 7.387], [3.934, 1.521, 0.098], [4.57, 9.187, 5.167], [8.303, 5.018, 0.669], [9.044, 8.07, 1.143], [8.494, 5.344, 3.335], [3.98, 9.342, 8.476], [3.866, 6.633, 9.573], [0.523, 1.939, 5.699], [10.189, 7.038, 5.242], [8.648, 0.333, 6.21], [4.718, 8.865, 0.856], [3.522, 0.268, 2.902], [9.67, 10.026, 3.506], [1.57, 9.656, 0.368], [7.745, 3.09, 5.87], [1.496, 1.906, 8.829], [6.905, 9.321, 3.493], [6.021, 4.991, 4.285], [5.181, 4.273, 0.294], [1.739, 7.097, 1.265], [3.438, 6.651, 3.675]], "Nb": [[8.999, 3.692, 8.699], [1.566, 4.379, 6.919]], "O": [[0.251, 8.61, 4.411], [8.555, 9.109, 2.46], [8.655, 6.45, 1.666], [6.5, 5.158, 1.13], [0.779, 0.867, 4.254], [3.603, 4.299, 1.275], [5.157, 3.488, 3.819], [7.928, 3.309, 10.294], [1.778, 0.053, 1.943], [2.192, 2.169, 0.182], [5.304, 0.053, 3.761], [5.507, 9.368, 9.579], [3.728, 7.512, 5.191], [4.836, 7.112, 0.584], [6.581, 1.758, 5.756], [6.716, 7.448, 7.569], [2.036, 8.907, 6.77], [4.159, 1.635, 5.409], [1.1, 0.082, 9.171], [2.71, 5.013, 3.868], [4.94, 5.949, 3.174], [3.219, 5.389, 6.95], [3.011, 9.785, 4.385], [10.259, 7.916, 8.206], [3.067, 8.873, 10.144], [0.139, 0.074, 6.441], [8.273, 9.72, 7.659], [5.813, 5.584, 5.972], [8.687, 7.063, 6.178], [6.938, 1.787, 2.861], [7.643, 4.152, 4.533], [8.684, 3.966, 2.187], [1.941, 3.852, 8.824], [3.076, 2.0, 2.973], [3.773, 7.579, 8.097], [7.192, 6.42, 3.839], [1.091, 3.347, 2.285], [8.172, 8.404, 9.931], [10.013, 2.189, 8.75], [6.514, 1.212, 8.256], [10.211, 4.737, 7.526], [4.296, 0.208, 1.292], [7.63, 3.792, 7.455], [10.018, 5.734, 4.072], [1.108, 5.626, 1.91], [6.051, 8.491, 2.109], [1.244, 6.387, 6.095], [10.168, 4.43, 10.338], [7.891, 0.716, 0.326], [3.704, 0.887, 8.706], [4.674, 9.791, 6.861], [2.272, 6.132, 10.167], [8.254, 10.172, 4.593], [0.942, 3.614, 5.123], [2.89, 7.712, 2.403], [1.654, 2.268, 7.031], [9.728, 1.23, 2.303], [6.232, 8.487, 4.963], [4.879, 5.238, 9.143], [4.771, 3.279, 7.446], [9.135, 2.054, 5.99], [0.47, 8.295, 0.826], [8.342, 5.747, 9.276], [5.264, 2.572, 0.194]], "Ta": [[1.65, 4.284, 0.471], [8.195, 2.15, 1.633], [7.199, 10.162, 9.219], [8.445, 7.33, 8.259], [4.917, 1.508, 7.069]]}}, "structure_relaxed_by_dft": {"cubic_cell_side_angstrom": 10.344, "positions_angstrom": {"Al": [[2.775, 7.193, 6.65], [1.47, 9.668, 5.196], [1.262, 1.62, 2.579], [3.627, 3.714, 2.983], [5.978, 6.695, 1.976], [0.988, 4.665, 3.518], [6.882, 7.083, 5.781], [0.661, 9.397, 7.801], [5.601, 1.792, 4.219], [4.917, 4.981, 7.398], [3.939, 1.527, 0.098], [4.567, 9.185, 5.158], [8.31, 5.015, 0.673], [9.043, 8.068, 1.144], [8.49, 5.35, 3.327], [3.982, 9.344, 8.479], [3.862, 6.637, 9.582], [0.527, 1.932, 5.698], [10.193, 7.033, 5.239], [8.658, 0.337, 6.216], [4.742, 8.874, 0.844], [3.516, 0.264, 2.893], [9.665, 10.026, 3.506], [1.569, 9.653, 0.363], [7.746, 3.093, 5.866], [1.495, 1.916, 8.824], [6.907, 9.332, 3.499], [6.019, 4.998, 4.281], [5.187, 4.28, 0.303], [1.729, 7.09, 1.272], [3.422, 6.641, 3.688]], "Nb": [[8.981, 3.691, 8.701], [1.561, 4.382, 6.911]], "O": [[0.243, 8.609, 4.418], [8.553, 9.109, 2.461], [8.676, 6.446, 1.666], [6.504, 5.167, 1.142], [0.773, 0.866, 4.244], [3.606, 4.297, 1.277], [5.168, 3.492, 3.806], [7.912, 3.308, 10.293], [1.783, 0.056, 1.935], [2.194, 2.174, 0.179], [5.299, 0.056, 3.765], [5.512, 9.36, 9.567], [3.73, 7.511, 5.193], [4.833, 7.115, 0.596], [6.574, 1.768, 5.747], [6.724, 7.464, 7.58], [2.028, 8.896, 6.766], [4.159, 1.663, 5.401], [1.092, 0.084, 9.168], [2.701, 4.998, 3.874], [4.92, 5.945, 3.18], [3.222, 5.39, 6.961], [3.011, 9.792, 4.387], [10.273, 7.894, 8.202], [3.071, 8.878, 10.142], [0.153, 0.083, 6.434], [8.32, 9.711, 7.662], [5.813, 5.59, 5.976], [8.682, 7.058, 6.166], [6.938, 1.772, 2.867], [7.648, 4.169, 4.537], [8.688, 3.959, 2.191], [1.942, 3.851, 8.82], [3.079, 2.0, 2.97], [3.774, 7.58, 8.103], [7.172, 6.423, 3.802], [1.087, 3.339, 2.281], [8.179, 8.391, 9.928], [10.014, 2.193, 8.751], [6.531, 1.192, 8.229], [10.205, 4.742, 7.526], [4.303, 0.212, 1.288], [7.613, 3.801, 7.447], [10.017, 5.738, 4.067], [1.103, 5.614, 1.91], [6.051, 8.499, 2.115], [1.249, 6.384, 6.092], [10.16, 4.425, 10.327], [7.894, 0.711, 0.317], [3.707, 0.882, 8.717], [4.657, 9.801, 6.851], [2.268, 6.134, 10.174], [8.254, 10.179, 4.597], [0.928, 3.609, 5.119], [2.855, 7.703, 2.432], [1.66, 2.268, 7.027], [9.728, 1.225, 2.295], [6.232, 8.491, 4.965], [4.875, 5.238, 9.153], [4.763, 3.278, 7.471], [9.135, 2.058, 5.993], [0.469, 8.293, 0.824], [8.329, 5.727, 9.281], [5.271, 2.579, 0.188]], "Ta": [[1.649, 4.276, 0.472], [8.188, 2.148, 1.628], [7.212, 10.143, 9.209], [8.461, 7.308, 8.254], [4.914, 1.509, 7.064]]}}, "run_times": ["melt and quench on the learned potential PET-MAD-S 1.6 (with VASP's single points, to correct its pressure), 6 runs (97 to 102 atoms): 6,316 to 11,788 s each on 4 vCPUs (AMD EPYC).", "r²SCAN+rVV10 relaxation in VASP, 6 runs (97 to 102 atoms): 196 to 523 s each on 16 vCPUs (AMD EPYC, Intel Xeon).", "r²SCAN response to a field in VASP, 4 runs (97 to 102 atoms): 880 to 1,964 s each on 16 vCPUs (AMD EPYC, Intel Xeon).", "r²SCAN+rVV10 force constants in VASP, 4 runs (97 to 102 atoms): 391 to 697 s each on 16 vCPUs (AMD EPYC, Intel Xeon).", "r²SCAN+rVV10 elastic constants in VASP, 6 runs (97 to 102 atoms): 801 to 1,617 s each on 16 vCPUs (AMD EPYC).", "HSE06 levels in VASP, 4 runs (97 to 102 atoms): 98 to 212 s each on 16 vCPUs (AMD EPYC, Intel Xeon).", "r²SCAN optical spectrum in VASP, 4 runs (97 to 102 atoms): 339 to 778 s each on 16 vCPUs (AMD EPYC, Intel Xeon)."]}